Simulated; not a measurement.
{"formula": "Cr2Pd4Au3", "space_group": "C2/m", "property": "orbital make-up of the electronic states", "method": {"name": "r²SCAN, with Löwdin's projections of the states", "program": "our DFT code", "known_error": "In our tests on 61 crystals, our DFT code and VASP agreed within 0.05 eV on a centre and 1 point on a share nine times in ten, but another choice of orbitals often changes a share by 10 to 60% of itself, and typically moves a centre by 0.1 eV, or by 0.3 for an early metal's d and 0.7 for a metal's p."}, "notes": ["Our DFT code projects the states on free atoms' orbitals, made orthogonal by Löwdin's method, and our own script averages over energy, so counts and shares are approximate.", "A shell's centre is the mean energy of the middle 80% of its filled states, over all its element's atoms, and its marks are the means around their 10% and 90% points. Its count includes its share of the bonds, so a formally empty shell has one too.", "Energies are from the Fermi level, and states are counted down to −12 eV, or −17 for Cr 3d. A shell may have gaps between its marks, so its centre is a mean and needn't be a level. Weight in a distant band can pull a mark far out, and the centre too.", "Densities of states are of both spins, and are converged to about 5%, except beside narrow peaks and in dips. Those at the Fermi level are averaged over about 0.1 eV, so beside a steep edge they take in its tail.", "The rest of the states lies in shells that aren't named, such as most elements' outer s, or in no orbital, as between the atoms. Most metals' empty p shells aren't projected on, so their neighbours' counts and shares take in part of that weight.", "These states are calculated without spin–orbit coupling, which would split Au 5d.", "The remaining notes are on the crystal's structure and ground state.", "r²SCAN puts the magnetic metals Cr, Fe and Co too low in energy beside many of their compounds, so one that has been made can seem unstable, most of all where that element is among its competing phases.", "A non-collinear magnetic order, of which none was calculated, may be lower.", "r²SCAN can give a metal moments that are too large, or that the real one lacks, and can choose the wrong order."], "structure": {"cell": {"a": 8.855, "b": 3.981, "c": 8.43, "beta": 107.72}, "sites": [["Cr", "4i", 0.3327, 0, 0.7813], ["Pd", "4i", -0.0005, 0, 0.6708], ["Pd", "4i", 0.3325, 0, 0.1101], ["Au", "2a", 0, 0, 0], ["Au", "4i", 0.3331, 0, 0.4423]], "relaxed_in": "r²SCAN", "starting_structure": "a calculated one from the Alexandria database"}, "values": {"filled_shells": {"Cr 3d": {"electrons_per_atom": 4.9, "centre_eV": -1.6, "lower_mark_eV": -4.4, "upper_mark_eV": -0.3}, "Pd 4d": {"electrons_per_atom": 9.4, "centre_eV": -2.52, "lower_mark_eV": -4.9, "upper_mark_eV": -0.8}, "Au 5d": {"electrons_per_atom": 9.7, "centre_eV": -4.47, "lower_mark_eV": -5.8, "upper_mark_eV": -1.8}}, "states_at_the_fermi_level_per_eV_per_atom": 0.53, "mean_states_per_eV_per_atom_in_ranges_from_the_fermi_level": {"−1.5 to 0 eV": 1.31, "−0.3 to 0 eV": 0.84, "0 to 0.3 eV": 0.43, "0 to 1.5 eV": 0.38}, "shares_at_the_fermi_level_percent": {"Cr 3d": 42, "Pd 4d": 32, "Au 5d": 7, "the rest": 18}, "states_at_the_fermi_level_per_eV_per_atom_of_its_element": {"Cr 3d": 1.0, "Pd 4d": 0.38, "Au 5d": 0.12}}, "ground_state": {"method": "r²SCAN", "program": "our DFT code", "energy_above_hull_meV_per_atom": 2, "magnetic_order": "antiferromagnetic"}, "notes_on_the_results": {"notes": ["Within 1.5 eV of the Fermi level the density of states, per eV and atom and averaged over about 0.1 eV, is highest (1.64) at −1.30 eV. Within 1.5 eV of the Fermi level it is lowest (0.35) at +1.40 eV."]}, "run_times": {"this_property": ["Our DFT code, r²SCAN single point with density of states (36 atoms, 5×5×5 k-mesh, 576-point k-mesh for the density of states, spin-polarised): 7.5 min on 16 vCPUs (AMD EPYC)."]}}